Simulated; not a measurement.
{"step": "Ta(HCl)(NH2)Cl* → Ta(NH2)Cl* + HCl*", "face": "ε-TaN(10-11)", "about": "Part of a network of reactions for the thermal atomic layer deposition of TaN on itself. The slab was cut from the crystal at rev-vdW-DF2's lattice (a = 5.210, c = 2.913 Å), and is 9.2 Å thick, with its lowest 58% of atoms held and N outermost. In rev-vdW-DF2 it had the lowest surface energy of 12 endings with the film's own formula, of 4 low-index faces that aren't polar, each in its smallest cell. In rev-vdW-DF2's tests of this slab with Cl, CO and an adatom, a finer k-mesh than the energies' moved an energy of adsorption by up to 0.02 eV (0.7%), a wider cell (where the site was the same) by 0.006 eV (0.3%), and more held layers by 0.03 eV (1.1%), where the percentages are of those energies' mean size. Vibrations are taken on a rigid slab, so by the reduced mass the stretch of a bond to one of its N, other than H's, can be a quarter or more too low. The film is taken to be this form of the crystal, though it may grow in another, or be amorphous.", "method": "Plane-wave PAW DFT in our DFT code. rev-vdW-DF2 made the structures and vibrations, from starts that learned potentials proposed, and r²SCAN+rVV10, optB88-vdW and RPBE are single points on those structures. optB88-vdW is close kin to rev-vdW-DF2, so their agreement shows little, and RPBE has no dispersion, so it binds large fragments too weakly. A star marks what is adsorbed. Each fragment is alone in its cell on a clean face, where a film that grows is crowded and rough. Energies are electronic, with no zero-point energy unless they say so. The slab is Ta48N48, with its lowest 56 atoms held, in a cell of 1.12 nm² by 27.5 Å, with a dipole correction. Its k-mesh is 2×2 shifted for structures and 3×3 shifted for energies, which are extrapolated from a Gaussian smearing of 0.2 eV. Each energy had a search for lower electronic states. rev-vdW-DF2's also tested for a magnet, and the other methods have spin only where it found one. Wavenumbers are with the slab held still, so by the reduced mass the stretch of a bond to one of its atoms is too low, by up to about half where that atom is much the lighter. Reactants and products are each at their lowest found, and apart, from runs that aren't among those timed here. Atoms count as bonded within 1.22 times the sum of their covalent radii plus 0.1 Å, and hollows of different stacking aren't told apart.", "search": "The learned potential PET-MAD began 18 scans and 40 guesses with the bonds half made, and refined the lowest, which it also tried at 24 other places. Another learned potential climbed from 32 copies of the lowest tops. DFT tried 3 of the lowest paths, and a lower one may exist. Moves between sites and conformers are taken to be faster than the step. One calculator jumped between all these structures, which is the likely cause of any warning on its trajectory's energy.", "known_errors": ["Against 15 barriers of small molecules on Ru, Rh, Ir and NiAl, derived from measurements (three are those of functionals that match molecular beams, one of them RPBE), the mean absolute error was 0.41 eV (46% of the mean size) in rev-vdW-DF2, 0.50 (55%) in r²SCAN+rVV10, 0.35 (39%) in optB88-vdW and 0.16 (18%) in RPBE. On average rev-vdW-DF2 put the 7 from the gas 0.56 eV (77%) too low, the 5 splittings on the surface 0.29 eV (31%) too low and the 3 recombinations 0.28 eV (22%) too high. In rev-vdW-DF2, 29 differences between them of over 0.2 eV (0.87 on average) were 58% off, and 86% had the right sign. So rev-vdW-DF2 missed our pass mark (0.2 eV and 25%, with differences under 50% off and 85% right in sign). RPBE met it. Trends between faces are barely tested. No measured case had a halogen, a precursor or a large ligand, or was on Mo or a silicide.", "In all 26 whole reactions that were checked against tabulated enthalpies (of metal halides, carbonyls and RuO₄), all four methods put the way from the gaseous precursor to the film too far uphill, by a mean 1.6 to 1.9 eV a molecule (47% to 57% of the mean size). Their spread doesn't show this error, and how it's shared among the steps is unknown.", "A random 162 steps were searched again on PET-MAD alone, about three times as hard and from another seed. In rev-vdW-DF2 its top was over 0.1 eV lower (about 14% of a typical barrier) in 24, and that much higher in 11. Only 10 of the lower ones were converged saddles that lead to the products, and those were at most 0.5 eV lower.", "As a test of the program alone, VASP made r²SCAN+rVV10 single points on the same structures for 1099 steps of smaller fragments without spin. Its barriers differed from our DFT code's by a mean 0.004 eV (0.6% of their mean size), and by at most 0.03."], "outcome": "The top is a saddle that was converged on DFT's forces, with a negative curvature along its mode. DFT relaxations from its two sides gave the structures before and after it. Those could stop at 0.05 eV/Å, so either may be a shelf and no true minimum.", "top_above_the_reactants_eV": {"rev-vdW-DF2": 0.52, "r²SCAN+rVV10": 0.6, "optB88-vdW": 0.51, "RPBE": 0.4, "range": "0.20 eV, 39% of their mean size (0.09 eV without RPBE)"}, "rates": {"about": "By transition-state theory, at kT/h over the highest in free energy of the top and the two sides, with no tunnelling, diffusion or count of equivalent paths. Where two fragments meet, a constant is per site, and is to be multiplied by both coverages. The adsorbate's atoms vibrate harmonically on a rigid slab, with imaginary modes and those under 50 cm⁻¹ raised to that, which understates the entropy of what is loosely bound.", "°C": [200, 300, 400], "forward": {"rev-vdW-DF2_zero_point_change_to_the_top_eV": -0.01, "rev-vdW-DF2_prefactor_over_the_top_at_300_°C_per_s": "3.0e+12", "log10_rate_constant_per_s": {"rev-vdW-DF2": [7.0, 8.0, 8.7], "r²SCAN+rVV10": [6.2, 7.3, 8.1], "optB88-vdW": [7.1, 8.0, 8.7], "RPBE": [8.3, 9.0, 9.6], "range": [2.1, 1.7, 1.5], "range_without_RPBE": [0.9, 0.7, 0.6]}}}, "in_rev-vdW-DF2": {"apart": {"Ta(HCl)(NH2)Cl*": "Ta to 2 N and 4 Ta; N to 1 Ta", "Ta(NH2)Cl*": "Ta to 2 N and 4 Ta; N to 1 Ta"}, "along_the_path": {"before": {"eV_against_the_top_on_the_structures_mesh": -0.02, "parting_Ta1–Cl2_Å": 2.8, "bonded": "Ta to 2 N and 4 Ta; N to 1 Ta"}, "top": {"eV_against_the_top_on_the_structures_mesh": 0.0, "parting_Ta1–Cl2_Å": 3.2, "bonded": "Ta to 2 N and 4 Ta; N to 1 Ta"}, "after": {"eV_against_the_top_on_the_structures_mesh": -2.3, "parting_Ta1–Cl2_Å": 5.32, "bonded": "Ta to 2 N and 4 Ta; Cl to 2 Ta; H to 1 N; N to 1 Ta"}}, "at_the_top": {"bonds_to_the_slab_Å": {"Ta1–N(s)": [2.0, 2.1], "Ta1–Ta(s)": [2.89, 2.89, 2.94, 3.6], "N5–Ta(s)": [2.27]}, "own_bonds_Å": {"Cl2–H3": 1.31, "Ta1–Cl4": 2.38, "Ta1–N5": 2.15, "N5–H6": 1.02, "N5–H7": 1.03}, "bader_charge_e": 0.42, "bader_charges_e": {"Ta1": 1.61, "Cl2": -0.34, "H3": 0.32, "Cl4": -0.65, "N5": -1.24, "H6": 0.36, "H7": 0.35}, "work_function_eV": {"clean": 4.28, "with_it": 4.22}, "d_band_centre_of_the_bonded_atoms_when_clean_eV": 0.95, "largest_move_of_a_slab_atom_Å": 0.21, "wavenumbers_cm-1": "23i 31 34 51 102 118 144 169 214 292 305 326 361 492 655 722 774 1488 2579 3316 3444", "structure_Å": "Ta1 0.00 0.00 1.04; Cl2 -2.03 -0.42 3.48; H3 -1.16 0.52 3.75; Cl4 0.68 1.50 2.77; N5 0.51 -2.04 1.51; H6 1.43 -2.25 1.89; H7 -0.20 -2.57 2.03; Ta(s) -1.77 0.46 -1.26; Ta(s) 0.16 3.04 -0.88; Ta(s) 0.31 -2.26 -0.73; N(s) 0.30 0.98 -0.78; Ta(s) 2.42 0.32 -0.51; N(s) -1.37 -1.11 0.11"}}, "notes": ["HCl* has no energy, as it relaxed to Cl* + H*.", "Past the top further bonds part, to give Ta(NH2)Cl* + Cl* + H*, so the path doesn't end at the equation's products, and any backward rate follows only from detailed balance."], "run_times": ["a search for a fragment's poses with the learned potential PET-MAD (103 atoms): 1,290 s on 16 vCPUs (Intel Xeon).", "a search for a step's saddles with the learned potential PET-MAD (103 atoms): 2,247 s on 16 vCPUs (AMD EPYC).", "rev-vdW-DF2 search for a saddle and its ends in our DFT code, with the learned potential PET-MAD choosing the steps, 2 runs (103 atoms): 661 to 12,663 s each on 16 vCPUs (AMD EPYC, Intel Xeon).", "rev-vdW-DF2 relaxation of a slab in our DFT code (96 atoms): 72 s on 16 vCPUs (AMD EPYC).", "rev-vdW-DF2 single point on a slab in our DFT code, with a search for lower electronic states, 3 runs (96 to 103 atoms): 88 to 674 s each on 16 vCPUs (AMD EPYC, Intel Xeon).", "r²SCAN+rVV10 single point on a slab in our DFT code, with a search for lower electronic states, 2 runs (96 to 103 atoms): 280 to 320 s each on 16 vCPUs (AMD EPYC).", "optB88-vdW single point on a slab in our DFT code, with a search for lower electronic states, 2 runs (96 to 103 atoms): 127 to 133 s each on 16 vCPUs (AMD EPYC, Intel Xeon).", "RPBE single point on a slab in our DFT code, with a search for lower electronic states, 2 runs (96 to 103 atoms): 103 s each on 16 vCPUs (AMD EPYC, Intel Xeon).", "searches for saddles and their ends with a learned potential, and not DFT (103 atoms): 36 s on one shared H100.", "rev-vdW-DF2 force constants of an adsorbate by finite differences in our DFT code, 2 runs (103 atoms): 607 to 717 s each on 16 vCPUs (AMD EPYC, Intel Xeon)."]}